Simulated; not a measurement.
{"formula": "Ti3Pd4Sb4", "space_group": "Pm", "property": "orbital make-up of the electronic states", "method": {"name": "r²SCAN, with Löwdin's projections of the states", "program": "our DFT code", "known_error": "In our tests on 61 crystals, our DFT code and VASP agreed within 0.05 eV on a centre and 1 point on a share nine times in ten, but another choice of orbitals often changes a share by 10 to 60% of itself, and typically moves a centre by 0.1 eV, or by 0.3 for an early metal's d and 0.7 for a metal's p."}, "notes": ["Our DFT code projects the states on free atoms' orbitals, made orthogonal by Löwdin's method, and our own script averages over energy, so counts and shares are approximate.", "A shell's centre is the mean energy of the middle 80% of its filled states, over all its element's atoms, and its marks are the means around their 10% and 90% points. Its count includes its share of the bonds, so a formally empty shell has one too.", "Energies are from the Fermi level, and states are counted down to −12 eV, or −17 for Ti 3d, Sb 5s and Sb 5p. A shell may have gaps between its marks, so its centre is a mean and needn't be a level. Weight in a distant band can pull a mark far out, and the centre too.", "Densities of states are of both spins, and are converged to about 5%, except beside narrow peaks and in dips. Those at the Fermi level are averaged over about 0.1 eV, so beside a steep edge they take in its tail.", "The rest of the states lies in shells that aren't named, such as most elements' outer s, or in no orbital, as between the atoms. Most metals' empty p shells aren't projected on, so their neighbours' counts and shares take in part of that weight.", "These states are calculated without spin–orbit coupling, which would split Sb 5p."], "caution": "The crystal's structure or ground state is in some doubt; see the notes after the results.", "structure": {"cell": {"a": 6.597, "b": 4.119, "c": 7.875, "beta": 90.61}, "sites": [["Ti", "1a", 0, 0, 0], ["Ti", "1a", 0.4866, 0, 0.0949], ["Ti", "1b", 0.5748, 0.5, 0.4999], ["Pd", "1a", 0.4141, 0, 0.7353], ["Pd", "1a", 0.8888, 0, 0.3611], ["Pd", "1b", 0.1835, 0.5, 0.2286], ["Pd", "1b", 0.6659, 0.5, 0.8588], ["Sb", "1a", 0.2947, 0, 0.4164], ["Sb", "1a", 0.8232, 0, 0.6844], ["Sb", "1b", 0.2547, 0.5, 0.8986], ["Sb", "1b", 0.7687, 0.5, 0.1798]], "relaxed_in": "r²SCAN", "starting_structure": "a calculated one from the Open Quantum Materials Database"}, "values": {"filled_shells": {"Ti 3d": {"electrons_per_atom": 2.9, "centre_eV": -1.76, "lower_mark_eV": -5.1, "upper_mark_eV": -0.4}, "Pd 4d": {"electrons_per_atom": 9.3, "centre_eV": -3.61, "lower_mark_eV": -5.3, "upper_mark_eV": -1.8}, "Sb 5s": {"electrons_per_atom": 1.6, "centre_eV": -10.17, "lower_mark_eV": -11.2, "upper_mark_eV": -5.2}, "Sb 5p": {"electrons_per_atom": 3.6, "centre_eV": -3.65, "lower_mark_eV": -5.8, "upper_mark_eV": -0.9}}, "states_at_the_fermi_level_per_eV_per_atom": 0.27, "mean_states_per_eV_per_atom_in_ranges_from_the_fermi_level": {"−1.5 to 0 eV": 0.65, "−0.3 to 0 eV": 0.3, "0 to 0.3 eV": 0.31, "0 to 1.5 eV": 0.9}, "shares_at_the_fermi_level_percent": {"Ti 3d": 62, "Sb 5p": 18, "Pd 4d": 15, "Sb 5s": 1, "the rest": 4}, "states_at_the_fermi_level_per_eV_per_atom_of_its_element": {"Ti 3d": 0.62, "Pd 4d": 0.11, "Sb 5s": 0.008, "Sb 5p": 0.13}}, "ground_state": {"method": "r²SCAN", "program": "our DFT code", "energy_above_hull_meV_per_atom": 98, "magnetic_order": "antiferromagnetic", "kind_of_order_is_decided_in_this_method": false}, "notes_on_the_results": {"notes": ["Within 1.5 eV of the Fermi level the density of states, per eV and atom and averaged over about 0.1 eV, is highest (1.25) at +1.10 eV. Within 1.5 eV of the Fermi level it is lowest (0.27) at −0.10 eV.", "The remaining notes are on the crystal's structure and ground state.", "The crystal lies 98 meV per atom above another structure of this formula, one from OQMD in space group I-42m.", "The magnetic order is undecided, since the lowest states are too close to rank with confidence. Only some starts reach its moments, and DFT often gives such a metal moments that the real one lacks, so this one's may not be real."]}, "run_times": {"this_property": ["Our DFT code, r²SCAN single point with density of states (22 atoms, 150 k-points, 720-point k-mesh for the density of states, spin-polarised): 13 min on 16 vCPUs (AMD EPYC)."]}}